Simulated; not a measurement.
{"formula": "Sr2NiCu3Sb4", "space_group": "P-4m2", "property": "orbital make-up of the electronic states", "method": {"name": "r²SCAN, with Löwdin's projections of the states", "program": "our DFT code", "known_error": "In our tests on 61 crystals, our DFT code and VASP agreed within 0.05 eV on a centre and 1 point on a share nine times in ten, but another choice of orbitals often changes a share by 10 to 60% of itself, and typically moves a centre by 0.1 eV, or by 0.3 for an early metal's d and 0.7 for a metal's p."}, "notes": ["Our DFT code projects the states on free atoms' orbitals, made orthogonal by Löwdin's method, and our own script averages over energy, so counts and shares are approximate.", "A shell's centre is the mean energy of the middle 80% of its filled states, over all its element's atoms, and its marks are the means around their 10% and 90% points. Its count includes its share of the bonds, so a formally empty shell has one too.", "Energies are from the Fermi level, and states are counted down to −12 eV, or −17 for Sb 5s and Sb 5p. A shell may have gaps between its marks, so its centre is a mean and needn't be a level. Weight in a distant band can pull a mark far out, and the centre too.", "Densities of states are of both spins, and are converged to about 5%, except beside narrow peaks and in dips. Those at the Fermi level are averaged over about 0.1 eV, so beside a steep edge they take in its tail.", "The rest of the states lies in shells that aren't named, such as most elements' outer s, or in no orbital, as between the atoms. Most metals' empty p shells aren't projected on, so their neighbours' counts and shares take in part of that weight.", "The empty d shell of Sr is projected on for the shares, and not for the counts.", "The d shell of Sr is wide enough to take in part of the neighbours' states, so its weight at the Fermi level can be too high.", "These states are calculated without spin–orbit coupling, which would split Sb 5p."], "structure": {"cell": {"a": 4.562, "c": 10.576}, "sites": [["Sr", "2g", 0, 0.5, 0.2361], ["Ni", "1a", 0, 0, 0], ["Cu", "1b", 0.5, 0.5, 0], ["Cu", "2g", 0, 0.5, 0.6337], ["Sb", "1c", 0.5, 0.5, 0.5], ["Sb", "1d", 0, 0, 0.5], ["Sb", "2g", 0, 0.5, 0.8777]], "relaxed_in": "r²SCAN", "starting_structure": "a calculated one from the Alexandria database"}, "values": {"filled_shells": {"Ni 3d": {"electrons_per_atom": 9.0, "centre_eV": -1.44, "lower_mark_eV": -2.7, "upper_mark_eV": -0.6}, "Cu 3d": {"electrons_per_atom": 9.8, "centre_eV": -3.38, "lower_mark_eV": -4.2, "upper_mark_eV": -2.3}, "Sb 5s": {"electrons_per_atom": 1.7, "centre_eV": -9.75, "lower_mark_eV": -11.5, "upper_mark_eV": -4.2}, "Sb 5p": {"electrons_per_atom": 4.1, "centre_eV": -3.38, "lower_mark_eV": -5.8, "upper_mark_eV": -0.8}}, "states_at_the_fermi_level_per_eV_per_atom": 0.42, "mean_states_per_eV_per_atom_in_ranges_from_the_fermi_level": {"−1.5 to 0 eV": 0.69, "−0.3 to 0 eV": 0.39, "0 to 0.3 eV": 0.39, "0 to 1.5 eV": 0.23}, "shares_at_the_fermi_level_percent": {"Sb 5p": 43, "Ni 3d": 24, "Sr 4d": 13, "Cu 3d": 9, "Sb 5s": 3, "the rest": 8}, "states_at_the_fermi_level_per_eV_per_atom_of_its_element": {"Sr 4d": 0.27, "Ni 3d": 1.02, "Cu 3d": 0.12, "Sb 5s": 0.036, "Sb 5p": 0.46}}, "ground_state": {"method": "r²SCAN", "program": "our DFT code", "energy_above_hull_meV_per_atom": 67, "magnetic_order": "none"}, "notes_on_the_results": {"notes": ["Within 1.5 eV of the Fermi level the density of states, per eV and atom and averaged over about 0.1 eV, is highest (1.10) at −1.35 eV. Within 1.5 eV of the Fermi level it is lowest (0.14) at +1.20 eV."]}, "run_times": {"this_property": ["Our DFT code, r²SCAN single point with density of states, 2 runs (10 atoms, 256 k-points, 1,575-point k-mesh for the density of states): 38 to 46 s each on 16 vCPUs (AMD EPYC).", "Of these, the runs added for the analysis of the shells (methods run: r²SCAN) used 10 vCPU-minutes.", "Of these, the runs added for the analysis of the Fermi level (methods run: r²SCAN) used 12 vCPU-minutes.", "A calculation may also rest on runs that weren't added for it."]}}